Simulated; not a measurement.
{"material": "amorphous Ge₂₄As₂₀Te₅₆", "nominal_atomic_percent": {"As": 20.0, "Ge": 24.0, "Te": 56.0}, "how_its_cells_were_made": "A learned potential (a NEP) cooled 6 melts of about 100 atoms (starting temperature 1200 K) at 0.7 K/ps, under 0.3 GPa, and another, PET-MAD, annealed them. VASP, in r²SCAN+rVV10 without spin, then relaxed each glass's atoms and volume at 0 K. The melts were cooled under a load, which was chosen to bring six trial glasses near their measured densities. So fast a quench leaves more disorder than a real glass has, and the composition may really crystallise or unmix.", "cell": "Number 4 of 6. One cell's values scatter about the glass's.", "atoms_in_the_cell": {"As": 20, "Ge": 24, "Te": 56}, "structure": {"method": "A learned potential's quench, last relaxed in r²SCAN+rVV10 by our DFT code.", "cubic_cell_side_angstrom": 14.855, "positions_angstrom": {"As": [[4.02, 0.33, 7.91], [10.72, 12.73, 11.36], [5.33, 5.75, 11.7], [10.13, 1.41, 9.5], [7.05, 2.1, 4.39], [7.02, 3.92, 11.91], [8.96, 7.12, 13.24], [12.51, 3.3, 3.18], [2.83, 13.7, 6.29], [12.14, 11.2, 3.13], [6.19, 3.54, 8.0], [10.05, 5.98, 2.47], [2.6, 7.83, 13.46], [3.11, 3.94, 14.64], [7.58, 4.27, 1.32], [2.97, 3.57, 12.15], [12.3, 2.18, 10.48], [12.37, 5.22, 11.86], [4.54, 2.36, 6.57], [13.43, 14.82, 10.72]], "Ge": [[13.42, 5.75, 5.59], [7.68, 14.33, 1.56], [3.81, 6.07, 7.11], [4.23, 6.02, 13.91], [9.71, 11.63, 2.64], [6.85, 7.66, 12.06], [0.63, 11.67, 14.66], [14.68, 13.38, 3.94], [8.77, 7.61, 3.82], [12.11, 8.94, 4.04], [1.5, 10.34, 10.82], [4.14, 14.07, 0.4], [5.38, 11.18, 8.94], [11.12, 12.4, 8.92], [6.3, 4.34, 3.48], [3.52, 11.29, 3.07], [2.14, 1.28, 12.38], [13.38, 0.08, 13.19], [9.03, 9.53, 9.69], [0.67, 6.25, 13.39], [10.23, 6.31, 11.34], [6.58, 12.26, 5.53], [2.65, 9.96, 6.91], [9.02, 10.93, 11.7]], "Te": [[13.17, 7.33, 13.22], [11.84, 1.11, 4.37], [8.85, 14.52, 11.0], [11.93, 7.58, 1.79], [9.01, 11.26, 7.78], [6.57, 11.83, 11.85], [5.99, 2.12, 10.26], [1.88, 13.15, 1.7], [4.46, 0.03, 12.74], [13.84, 9.74, 10.62], [9.03, 2.44, 2.65], [13.55, 5.35, 8.16], [0.95, 0.43, 5.44], [7.85, 9.69, 2.58], [10.35, 8.19, 5.78], [1.32, 10.96, 4.88], [6.23, 2.57, 14.65], [6.97, 6.27, 5.1], [14.76, 3.84, 4.46], [8.28, 2.59, 6.68], [4.55, 13.6, 4.28], [2.47, 3.71, 7.47], [13.05, 2.58, 7.97], [1.04, 0.5, 10.14], [14.38, 8.15, 5.05], [2.48, 11.66, 12.84], [2.96, 8.14, 10.5], [8.78, 4.58, 10.06], [3.06, 6.76, 4.6], [8.73, 13.62, 4.05], [0.74, 4.59, 11.37], [2.7, 8.54, 1.17], [5.92, 9.55, 13.63], [11.08, 14.67, 7.64], [4.79, 1.34, 1.87], [0.54, 1.12, 14.4], [9.91, 9.53, 13.7], [13.24, 11.01, 8.15], [11.14, 1.42, 13.77], [6.81, 8.25, 9.5], [1.68, 7.68, 8.06], [11.07, 7.94, 9.48], [2.43, 11.83, 8.84], [5.16, 9.79, 6.35], [11.91, 4.02, 14.17], [5.87, 12.25, 1.11], [6.25, 13.75, 7.89], [3.67, 4.39, 3.41], [5.69, 7.24, 0.8], [10.98, 4.89, 4.75], [0.83, 4.86, 0.67], [12.44, 12.51, 5.33], [13.08, 12.5, 14.16], [0.04, 9.44, 0.97], [9.67, 12.85, 0.34], [13.01, 14.68, 2.24]]}}, "density": {"method": "The volume that VASP's r²SCAN+rVV10 gave after the learned potential's quench.", "known_error": "It was about 4% under the measured density in 32 chalcogenide glasses and films.", "g_per_cm3": 5.26}, "thermal_conductivity": {"method": "Calculated by the harmonic theory of Allen and Feldman, in r²SCAN+rVV10 without spin, by our plane-wave PAW DFT code. That relaxed the cell's atoms again at its volume, to 0.003 eV/Å, and found its force constants by perturbation theory, at 300 eV and Γ. They were interpolated to 4×4×4 wavevectors, with the long-ranged forces of the Born charges. A mode's diffusivity sums its couplings to the others by the heat flux, and we gave that sum's delta function a Gaussian's standard deviation of 0.31 meV, which is four spacings of the lower half of the modes. The modes have Bose–Einstein statistics, and the structure is frozen at every temperature. Anharmonicity, the long free paths of sound waves, any electrons' heat and a film's interfaces are left out.", "known_error": "It usually reads low, and it failed its check on changes. For about 35 chalcogenide glasses and films at room temperature, it gave a median of about 0.75 of the measured value, and 0.6 to 1.15 for eight in ten. Most bulk selenides read about 0.7, as did Ge₂Sb₂Te₅, the best-measured film, while one laboratory's films and two Te-rich glasses mostly read high. It followed the changes among bulk Ge–Ga–Se glasses, but among like tellurides it did worse than assuming none. Other temperatures are unchecked, and many such glasses soften or crystallise below 600 K.", "at_300_k_w_per_m_k": 0.132, "along_x_y_and_z_at_300_k_w_per_m_k": [0.129, 0.146, 0.121], "by_temperature_w_per_m_k": {"100 K": 0.124, "150 K": 0.129, "200 K": 0.131, "250 K": 0.132, "300 K": 0.132, "400 K": 0.133, "500 K": 0.133, "600 K": 0.133}}, "dielectric_response": {"method": "Perturbation theory in r²SCAN+rVV10 by our DFT code, on one shifted k-point, with the ions' part from the harmonic modes at Γ. One soft mode can dominate that part in a cell.", "known_error": "These weren't checked against measurements, and defect levels in a quenched cell's gap can inflate them. In 99 chalcogenide cells the electronic constant was a median 6% above that of a method in VASP, and the static one 9%. In this cell, the program warned that the k-points may be too few for this response.", "electronic_dielectric_constant": 15.9, "static_dielectric_constant": 27.2, "mean_born_charges_e": {"As": 0.26, "Ge": 2.05, "Te": -0.97}}, "run_times": ["r²SCAN+rVV10 relaxation, perturbation theory with a field and Allen–Feldman sums in our DFT code (100 atoms): 2,675 s on 16 vCPUs (AMD EPYC)."]}